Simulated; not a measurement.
{"formula": "YMgFe4", "space_group": "F-43m", "property": "magnetocrystalline anisotropy and orbital moments", "method": {"name": "r²SCAN with spin–orbit coupling, by second variation with a local stand-in for r²SCAN's exchange–correlation kernel in the spins' response", "program": "dft", "known_error": "We haven't tested its orbital moments against measurements."}, "notes": ["Orbital moments are means over a site's atoms, within atomic spheres, in second variation, and positive where parallel to the atom's spin.", "The finest k-mesh has 432 points, with 63 empty bands and a smearing of 0.1 eV.", "The remaining notes are on the crystal's structure and ground state.", "r²SCAN puts the magnetic metals Cr, Fe and Co too low in energy beside many of their compounds, so one that has been made can seem unstable, most of all where that element is among its competing phases.", "r²SCAN can give a metal moments that are too large, or that the real one lacks, and can choose the wrong order."], "values": {"anisotropy_constant_MJ_per_m3": null, "spin_magnetisation_T": 1.12, "orbital_moments_μB": {"spins along a": {"Y": -0.004, "Fe": 0.041}}}, "structure": {"cell": {"a": 7.217}, "sites": [["Y", "4a", 0, 0, 0], ["Mg", "4c", 0.25, 0.25, 0.25], ["Fe", "16e", 0.6254, 0.6254, 0.6254]], "relaxed_in": "r²SCAN", "starting_structure": "a calculated one, made by putting other elements into a structure from the Materials Project or the Crystallography Open Database and relaxing it with the learned potential PET-OMat"}, "ground_state": {"method": "r²SCAN", "program": "dft", "energy_above_hull_meV_per_atom": 108, "magnetic_order": "ferromagnetic"}, "notes_on_the_results": {"notes": ["Spin–orbit coupling is added to the collinear state by second variation. In r²SCAN the spin moments within atomic spheres are Y −0.40, Mg −0.20, Fe 2.67 μB.", "The crystal and its order are cubic, so to second order in the coupling no direction is favoured. The fourth-order constant that is left isn't calculated. In a metal it is usually some hundredths of a MJ/m³, but can be much more where an atom has a large orbital moment."]}, "run_times": {"this_property": ["r²SCAN single point with force-theorem magnetic anisotropy (6 atoms, 432 k-points, spin-polarised): 37 s on 4 vCPUs (AMD EPYC)."]}}